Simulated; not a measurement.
{"material": "amorphous Al₈₄La₈Si₈ oxide", "nominal_atomic_percent": {"Al": 33.07, "La": 3.15, "O": 60.63, "Si": 3.15}, "how_its_cells_were_made": "The learned potential PET-MAD-S 1.6 cooled 6 melts of about 100 atoms (starting temperature 3100 to 3700 K) at 68 to 82 K/ps, with its pressure corrected to DFT's, to 45% of their starting temperature, and then to 300 K in a few ps. VASP, in r²SCAN+rVV10 without spin, then relaxed each glass's atoms and volume at 0 K. Springs kept the hot anions from pairing. So fast a quench leaves more disorder than a real glass has, and the composition may really crystallise or unmix.", "cell": "Number 5 of 6. One cell's values scatter about the glass's.", "atoms_in_the_cell": {"Al": 33, "La": 3, "O": 60, "Si": 3}, "structure": {"method": "A learned potential's quench, last relaxed in r²SCAN+rVV10 by our DFT code.", "cubic_cell_side_angstrom": 10.576, "positions_angstrom": {"Al": [[7.18, 7.37, 2.18], [3.37, 8.79, 1.69], [1.92, 8.53, 4.53], [7.86, 1.84, 10.43], [6.77, 3.23, 7.72], [9.36, 4.61, 8.33], [3.9, 3.62, 3.17], [3.31, 1.52, 8.78], [2.74, 5.57, 5.4], [5.42, 1.0, 3.24], [10.38, 8.99, 6.85], [9.7, 7.72, 4.08], [8.21, 7.26, 7.06], [9.71, 8.24, 9.8], [5.31, 10.2, 7.74], [2.12, 2.7, 4.74], [1.84, 4.25, 9.76], [4.51, 6.2, 2.76], [1.5, 3.33, 7.32], [0.04, 2.8, 1.5], [4.54, 1.94, 5.97], [2.6, 1.92, 1.46], [7.45, 2.8, 4.87], [0.38, 9.84, 2.0], [9.97, 1.37, 4.07], [9.57, 4.59, 3.34], [5.37, 6.19, 7.59], [9.24, 1.62, 7.18], [8.01, 9.95, 2.21], [7.93, 10.05, 8.1], [1.51, 0.65, 6.53], [6.81, 3.82, 2.51], [6.49, 4.18, 10.08]], "La": [[0.59, 0.54, 9.86], [2.61, 7.85, 7.83], [5.65, 8.89, 4.97]], "O": [[1.53, 3.28, 0.58], [7.66, 5.83, 1.53], [8.81, 1.8, 5.36], [7.2, 0.41, 0.79], [9.56, 2.1, 0.29], [0.49, 8.74, 3.51], [2.74, 3.22, 8.6], [7.9, 4.27, 3.9], [0.99, 1.05, 1.72], [9.79, 6.74, 0.04], [4.26, 9.06, 6.97], [1.33, 9.49, 6.03], [6.16, 9.88, 9.26], [8.35, 4.76, 9.83], [3.94, 7.03, 1.22], [6.21, 4.8, 8.26], [6.59, 2.29, 3.44], [2.99, 1.24, 10.45], [9.47, 10.42, 7.02], [1.82, 9.22, 1.12], [0.4, 1.92, 7.39], [2.57, 5.83, 9.88], [4.75, 0.6, 4.84], [6.23, 2.75, 6.15], [1.61, 4.18, 5.75], [1.93, 7.13, 5.58], [6.58, 2.56, 9.31], [4.68, 9.7, 0.95], [3.35, 8.68, 3.5], [4.25, 1.93, 2.27], [9.28, 8.08, 5.8], [2.22, 0.2, 8.17], [9.45, 0.15, 2.9], [0.51, 4.31, 8.57], [8.54, 3.26, 7.5], [6.78, 10.13, 6.79], [3.88, 5.88, 6.73], [5.25, 4.59, 2.59], [9.86, 4.56, 1.53], [3.97, 3.21, 4.85], [0.37, 8.58, 8.53], [6.5, 10.18, 3.14], [8.5, 0.96, 8.86], [8.4, 8.4, 8.53], [7.06, 8.56, 0.89], [4.72, 1.28, 7.73], [9.81, 9.49, 0.53], [5.01, 4.93, 0.05], [2.7, 1.95, 6.37], [6.53, 7.12, 6.65], [10.09, 6.08, 3.91], [2.22, 3.05, 3.0], [8.39, 8.28, 3.04], [7.17, 3.26, 0.93], [9.22, 5.99, 7.4], [10.11, 2.9, 3.24], [0.97, 1.26, 4.83], [4.69, 7.06, 9.08], [3.27, 5.49, 3.72], [5.83, 7.19, 3.24]], "Si": [[4.09, 6.19, 10.33], [6.14, 9.78, 0.31], [8.95, 5.5, 0.58]]}}, "density": {"method": "The volume that VASP's r²SCAN+rVV10 gave after the learned potential's quench.", "known_error": "It was 4% from the measured density (root mean square) in 45 oxide glasses and dense films.", "g_per_cm3": 3.3}, "thermal_conductivity": {"method": "Calculated by the harmonic theory of Allen and Feldman, in r²SCAN+rVV10 without spin, by our plane-wave PAW DFT code. That relaxed the cell's atoms again at its volume, to 0.003 eV/Å, and found its force constants by perturbation theory, at 500 eV and Γ. They were interpolated to 4×4×4 wavevectors, with the long-ranged forces of the Born charges. A mode's diffusivity sums its couplings to the others by the heat flux, and we gave that sum's delta function a Gaussian's standard deviation of 1.5 meV, which is four spacings of the lower half of the modes. The modes have Bose–Einstein statistics, and the structure is frozen at every temperature. Anharmonicity, the long free paths of sound waves, any electrons' heat and a film's interfaces are left out.", "known_error": "It usually reads low, and it failed its check on films. For about 55 bulk oxide glasses at room temperature, it gave a median 0.8 of the measured value, and 0.65 to 1.1 for eight in ten. About a quarter of those were measured as diffusivities, which we multiplied by our own heat capacities. For 19 oxide and nitride films the median was 0.8 too, but that range was 0.5 to 1.6, and it predicted the changes between one laboratory's films no better than assuming none. In–Zn and In–Ga–Zn oxides read 0.45 to 0.75, and no oxide of Hf or Zr could be checked. Other temperatures are nearly unchecked, and the cold values can be much lower still, as Si₃N₄'s was at 100 K.", "at_300_k_w_per_m_k": 1.17, "along_x_y_and_z_at_300_k_w_per_m_k": [1.16, 1.07, 1.3], "by_temperature_w_per_m_k": {"100 K": 0.466, "150 K": 0.726, "200 K": 0.923, "250 K": 1.07, "300 K": 1.17, "400 K": 1.31, "500 K": 1.39, "600 K": 1.44}}, "dielectric_response": {"method": "Perturbation theory in r²SCAN+rVV10 by our DFT code, on a shifted 2×2×2 mesh, with the ions' part from the harmonic modes at Γ. One soft mode can dominate that part in a cell.", "known_error": "These weren't themselves checked against measurements. In 356 oxide cells both constants were a median 2% above those of a method in VASP, whose static constant erred by about 25% against measured oxides. That one was 1.6 to 1.8 times too high for five of nine films with much La or Zr, and only 0.4 to 0.6 of the four highest measured constants, those of Nb₂O₅, SrTa₂O₆, LaLuO₃ and a bismuth borate.", "electronic_dielectric_constant": 2.8, "static_dielectric_constant": 8.08, "mean_born_charges_e": {"Al": 2.71, "La": 3.8, "O": -1.84, "Si": 3.16}}, "run_times": ["r²SCAN+rVV10 relaxation, perturbation theory with a field and Allen–Feldman sums in our DFT code (99 atoms): 353 s on 16 vCPUs (AMD EPYC)."]}